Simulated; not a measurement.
{"formula": "Gd3BiO7", "space_group": "Cmcm", "property": "refractive index and optical absorption", "method": {"name": "r²SCAN by independent particles, moved to HSE06's gap, without excitons, local fields, phonons or spin–orbit coupling", "program": "dft", "known_error": "We have no test on magnets, and in our tests on 54 other crystals with direct gaps over 1.2 eV, it missed the refractive index measured below the gap by 3% on average."}, "notes": ["In a magnet one shift for all transitions is crude, and those within an ion's own shell, which colour many such crystals, are missing. If p, d or f levels of Bi form a band edge, spin–orbit coupling mixes them, which can brighten a weak or forbidden transition, though not one that parity forbids, and can shrink the spread between polarisations. r²SCAN misplaces the f levels of Gd, so the transitions from or to them are unreliable.", "The onsets share the error of HSE06's gap. In our tests on 150 semiconductors to which it gave 1 to 4 eV, HSE06 missed the measured gap by 0.3 eV on average, and was up to about 1 eV too narrow in ionic ones.", "The remaining notes are on the crystal's structure and ground state.", "The gap in r²SCAN is typically 20 to 30% too narrow, by our tests.", "r²SCAN can choose the wrong magnetic order, or give one to a crystal that really has none."], "caution": "The crystal's structure or ground state is in some doubt; see the notes after the results.", "structure": {"cell": {"a": 7.6, "b": 10.774, "c": 7.704}, "sites": [["Gd", "4a", 0, 0, 0], ["Gd", "8g", 0.2342, 0.2648, 0.25], ["Bi", "4b", 0, 0.5, 0], ["O", "4c", 0, 0.1366, 0.25], ["O", "4c", 0, 0.4202, 0.25], ["O", "4c", 0, 0.8698, 0.25], ["O", "16h", 0.2052, 0.3744, 0.5298]], "relaxed_in": "r²SCAN", "starting_structure": "a guess, made by putting other elements into another crystal's structure, and relaxing or resizing it with learned potentials"}, "values": {"refractive_index_at_long_wavelengths": 2.1, "electronic_permittivity": 4.4, "refractive_index_at_589_nm": 2.17, "refractive_index_at_589_nm_by_polarisation": {"along a": 2.2, "along b": 2.18, "along c": 2.14}, "birefringence_at_long_wavelengths": 0.052, "birefringence_at_589_nm": 0.057, "abbe_number": 18, "onset_of_direct_absorption_at_1_per_μm_eV": 3.06, "onset_above_band_gap_eV": 0.35, "onset_of_direct_absorption_at_10_per_μm_eV": 3.7, "direct_absorption_at_589_nm_per_μm": 0, "efficiency_of_an_ideal_solar_cell_0.5_μm_thick_by_direct_absorption_percent": 3.5}, "ground_state": {"method": "r²SCAN", "program": "dft", "energy_above_hull_meV_per_atom": 7, "magnetic_order": "antiferromagnetic", "kind_of_order_is_decided_in_this_method": false}, "notes_on_the_results": {"notes": ["Every transition is moved up by 1.00 eV, which makes the least direct gap 2.98 eV, as in HSE06. The band gap in HSE06 is 2.71 eV, and without phonons nothing is absorbed between the two.", "The transition across r²SCAN's least direct gap, at Γ, is weak: its Kane energy 2|p|²/m is 0.42 eV, as a mean over polarisations (1.2 along a, 0.02 along b and 0.00 along c). That is summed over the 2 transitions within about 0.03 eV of the lowest. The first transition at that point whose mean Kane energy is 1 eV or more lies 2.59 eV higher.", "Some polarisation reaches 1 per μm at 2.99 eV, and at 3.33 eV all of them do, a spread of 0.34 eV. By axis, it is first reached at 2.99 eV along a, 3.33 eV along b and 3.18 eV along c.", "Up to 10 eV, the mean ε₂, smoothed, has peaks of 2.1 at 5.2 eV and 5.7 at 8.2 eV.", "Sunlight (AM1.5G) offers 3.9 mA/cm² above the band gap of 2.71 eV, of which a film 500 nm thick on a mirror, with no reflection at its front, absorbs 1.6 by direct transitions. With only the radiative loss of a perfect absorber with that gap, a film's efficiency would be 3.5%.", "The remaining notes are on the crystal's structure and ground state.", "The crystal lies 7 meV per atom above another structure of this formula, one built by analogy with a form of Gd₃TaO₇, in space group P-1.", "The magnetic order is undecided, since the lowest states are too close to rank with confidence."]}, "run_times": {"this_property": ["HSE06 single point with band energies (22 atoms, 36 k-points, bands at 4 k-points, spin-polarised): 2.6 min on 16 vCPUs (AMD EPYC).", "r²SCAN single point with independent-particle optics, 2 runs (22 atoms, 128 k-points, spin-polarised): 2.0 min (1 k-point for the optics, 104 empty bands) and 27 min (140 empty bands) on 16 vCPUs (AMD EPYC).", "Together these used 8.4 vCPU-hours."]}}